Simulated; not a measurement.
{"formula": "PbTe0.114Se0.886", "space_group": "Fm-3m", "property": "random alloy", "of": {"alloy": "PbTe1-xSex", "x": 0.886}, "method": {"name": "r²SCAN+rVV10 on a special quasirandom cell of 70 atoms, at 0 K and without the entropy of mixing; the gap is HSE06's without spin–orbit coupling, self-consistent on one k-point, plus what a dense mesh adds in the end members, and with degenerate band edges averaged", "program": "The DFT code, and icet 4.0 for the arrangement", "known_error": "In our tests on 56 compounds of Tl, Pb or Bi, HSE06 without spin–orbit coupling missed the measured gap by 0.5 eV on average, and was usually too wide."}, "notes": ["The cell holds only 4 Te atoms, so it is a rough stand-in for a random alloy, above all for the bowing.", "The distances are means over each shared site's 6 nearest atoms.", "The formation energy is relative to fcc Pb, trigonal Se and trigonal Te.", "Our list of phases has no other structure of this formula, so none was compared."], "values": {"band_gap_eV": 0.77, "band_gap_with_spin_orbit_eV": null, "gap_type": "direct", "valence_top_at": "L", "conduction_bottom_at": "L", "bowing_at_this_x_eV": 0.02, "end_members_gaps_in_this_structure_eV": {"PbTe": 1.15, "PbSe": 0.72}, "mixing_energy_meV_per_atom": 6.5, "interaction_parameter_eV_per_shared_site": 0.128, "formation_energy_eV_per_atom": -0.642, "density_g_per_cm3": 8.2, "volume_Å3_per_atom": 29.54, "volume_above_vegards_law_percent": 0.1, "mean_nearest_neighbour_distances_Å": {"Pb–Te": 3.18, "Pb–Se": 3.08}}, "structure": {"cell": {"a": 6.183}, "sites": [["Pb", "4a", 0, 0, 0], [{"Te": 0.114, "Se": 0.886}, "4b", 0.5, 0.5, 0.5]], "relaxed_in": "r²SCAN+rVV10", "starting_structure": "one between the relaxed PbTe and PbSe, both begun in the structure of PbTe, which is a measured one from the Crystallography Open Database"}, "ground_state": {"method": "r²SCAN+rVV10", "program": "dft", "energy_above_hull_meV_per_atom": 6}, "notes_on_the_results": {"notes": ["The gap with spin–orbit coupling has no value, since the coupling may have inverted r²SCAN+rVV10's bands, whose gap is 0.61 eV without it. Taken as it stands, the coupling's change of −0.55 eV would give 0.22 eV.", "The structure is the supercell's average, in PbTe's symmetry, and the atoms lie up to 0.18 Å from its sites. A learned potential took the relaxation's first steps, and DFT finished it."]}, "run_times": {"this_property": ["r²SCAN+rVV10 single point, 7 runs (2 atoms): from 2 s (9×9×9 k-mesh) to 8 s (8×8×8 k-mesh) on 4 vCPUs, summing to 35 s.", "r²SCAN+rVV10 relaxation, 2 runs (2 atoms): 10 s (5×5×5 k-mesh, 5 steps) and 12 s (7×7×7 k-mesh, 4 steps) on 4 vCPUs (Intel Xeon).", "r²SCAN+rVV10 relaxation (70 atoms, 2×2×2 k-mesh, 4 steps): 7.9 min on 16 vCPUs (AMD EPYC).", "r²SCAN+rVV10 single point with band energies, 6 runs (2 atoms): from 2 s (5×5×5 k-mesh, bands at 47 k-points) to 8 s (5×5×5 k-mesh, bands at 13 k-points) on 4 vCPUs, summing to 23 s.", "r²SCAN+rVV10 single point with band energies (70 atoms, 1 k-point, bands at 4 k-points): 2.9 min on 16 vCPUs (AMD EPYC).", "r²SCAN+rVV10+SOC single point with band energies, 4 runs (2 atoms): from 11 s (35 k-points, bands at 2 k-points) to 38 s (5×5×5 k-mesh, with a search for the band edges) on 4 vCPUs (Intel Xeon), summing to 76 s.", "r²SCAN+rVV10+SOC single point with band energies (70 atoms, 1 k-point, bands at 1 k-point): 31 min on 16 vCPUs (AMD EPYC).", "The learned potential PET-MAD, first guess at the structure, which DFT may not use (2 atoms): 8 s on 4 vCPUs (Intel Xeon).", "The learned potential PET-MAD, relaxations of the shaken end members, with the choice of their supercell (70 atoms): 19 s on 4 vCPUs (Intel Xeon).", "HSE06 single point with band energies, 4 runs (2 atoms, bands at 2 k-points): from 6 s (6×6×6 k-mesh) to 11 s (35 k-points) on 16 vCPUs (AMD EPYC), summing to 35 s.", "icet and the learned potential PET-MAD, search for a special quasirandom structure, and its relaxation to start DFT from (70 atoms): 20 s on 4 vCPUs (Intel Xeon).", "HSE06 single point with unfolded bands (70 atoms, 1 k-point, bands at 1 k-point): 12 min on 32 vCPUs (Intel Xeon).", "Together these used 18 vCPU-hours.", "Of these, the runs added for a random alloy's supercell used 18 vCPU-hours.", "Its runs, timed or not, include those on its pure end members."]}}